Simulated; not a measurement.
{"material": "amorphous Ti₇₉Al₂₁ oxide", "nominal_atomic_percent": {"Al": 7.25, "O": 65.46, "Ti": 27.29}, "how_its_cells_were_made": "The learned potential PET-MAD-S 1.6 cooled 6 melts of about 100 atoms (starting temperature 2900 to 3300 K) at 63 to 73 K/ps, with its pressure corrected to DFT's, to 45% of their starting temperature, and then to 300 K in a few ps. VASP, in r²SCAN+rVV10 without spin, then relaxed each glass's atoms and volume at 0 K. Springs kept the hot anions from pairing. So fast a quench leaves more disorder than a real glass has, and the composition may really crystallise or unmix.", "cell": "Number 5 of 6. One cell's values scatter about the glass's.", "atoms_in_the_cell": {"Al": 8, "O": 66, "Ti": 27}, "structure": {"method": "A learned potential's quench, last relaxed in r²SCAN+rVV10 by our DFT code.", "cubic_cell_side_angstrom": 10.45, "positions_angstrom": {"Al": [[4.17, 7.03, 2.08], [8.7, 7.22, 8.77], [4.14, 4.63, 1.02], [2.32, 3.94, 4.7], [2.71, 9.47, 0.48], [5.31, 4.51, 3.98], [4.41, 8.12, 6.75], [1.33, 5.08, 1.99]], "O": [[0.08, 6.36, 1.81], [10.26, 4.12, 2.54], [7.13, 0.17, 3.46], [2.8, 3.1, 3.15], [4.69, 2.07, 8.52], [1.35, 8.72, 1.45], [2.81, 5.74, 1.25], [4.72, 9.19, 5.39], [5.32, 5.46, 10.43], [2.49, 0.37, 1.62], [8.95, 3.92, 10.35], [1.22, 3.45, 0.8], [8.31, 2.55, 7.25], [6.93, 8.36, 4.59], [8.74, 10.27, 8.2], [2.07, 0.07, 4.32], [8.83, 4.25, 4.34], [2.26, 4.17, 6.8], [9.14, 9.68, 5.36], [5.48, 0.79, 1.57], [0.56, 6.29, 6.07], [0.57, 8.7, 7.13], [7.7, 5.16, 1.89], [0.24, 1.03, 6.71], [7.47, 6.0, 9.27], [3.78, 2.94, 0.62], [2.01, 9.61, 9.32], [8.62, 1.92, 4.97], [6.94, 3.54, 8.99], [6.8, 0.94, 9.59], [0.87, 2.95, 5.05], [6.83, 0.48, 6.62], [0.02, 3.69, 7.85], [1.72, 6.63, 8.72], [6.27, 8.26, 9.6], [4.89, 0.99, 4.61], [1.87, 1.83, 8.8], [5.83, 8.07, 2.11], [9.3, 8.38, 10.03], [0.76, 8.29, 4.23], [6.36, 3.08, 3.82], [5.93, 3.05, 6.47], [4.03, 4.21, 5.14], [7.43, 9.69, 1.01], [6.32, 3.06, 1.02], [5.91, 7.17, 6.96], [8.55, 2.25, 2.25], [0.54, 1.59, 2.59], [8.52, 7.62, 7.04], [1.76, 5.38, 3.81], [6.53, 5.37, 4.87], [8.0, 5.0, 6.75], [3.36, 7.58, 3.51], [4.65, 4.99, 7.96], [9.79, 5.84, 8.58], [4.86, 5.32, 2.52], [8.93, 6.75, 4.62], [8.49, 7.46, 2.25], [4.05, 7.67, 8.49], [3.07, 1.75, 6.58], [4.21, 0.08, 10.05], [2.89, 7.39, 6.25], [3.33, 9.77, 7.2], [3.93, 8.27, 0.78], [9.73, 9.62, 2.4], [9.66, 1.16, 0.0]], "Ti": [[7.59, 3.57, 5.54], [7.37, 8.8, 2.75], [8.66, 4.27, 8.32], [9.98, 8.07, 5.75], [5.26, 1.79, 0.08], [5.43, 6.57, 8.79], [8.96, 0.59, 6.5], [7.1, 4.67, 0.26], [3.45, 0.27, 5.41], [6.23, 10.2, 5.06], [4.2, 3.61, 7.01], [2.08, 7.08, 4.6], [1.03, 10.09, 2.83], [6.81, 1.84, 2.58], [9.06, 5.68, 2.99], [0.93, 5.46, 7.58], [10.03, 8.11, 1.31], [1.22, 2.44, 7.16], [3.21, 0.69, 8.49], [9.86, 2.74, 0.93], [7.35, 6.79, 5.72], [8.48, 10.36, 9.94], [6.64, 2.0, 7.96], [5.62, 9.22, 0.45], [2.29, 2.23, 1.73], [9.91, 2.71, 3.89], [2.05, 8.26, 8.03]]}}, "density": {"method": "The volume that VASP's r²SCAN+rVV10 gave after the learned potential's quench.", "known_error": "It was 4% from the measured density (root mean square) in 45 oxide glasses and dense films.", "g_per_cm3": 3.73}, "thermal_conductivity": {"method": "Calculated by the harmonic theory of Allen and Feldman, in r²SCAN+rVV10 without spin, by our plane-wave PAW DFT code. That relaxed the cell's atoms again at its volume, to 0.003 eV/Å, and found its force constants by perturbation theory, at 500 eV and Γ. They were interpolated to 4×4×4 wavevectors, with the long-ranged forces of the Born charges. A mode's diffusivity sums its couplings to the others by the heat flux, and we gave that sum's delta function a Gaussian's standard deviation of 1.3 meV, which is four spacings of the lower half of the modes. The modes have Bose–Einstein statistics, and the structure is frozen at every temperature. Anharmonicity, the long free paths of sound waves, any electrons' heat and a film's interfaces are left out.", "known_error": "It usually reads low, and it failed its check on films. For about 55 bulk oxide glasses at room temperature, it gave a median 0.8 of the measured value, and 0.65 to 1.1 for eight in ten. About a quarter of those were measured as diffusivities, which we multiplied by our own heat capacities. For 19 oxide and nitride films the median was 0.8 too, but that range was 0.5 to 1.6, and it predicted the changes between one laboratory's films no better than assuming none. In–Zn and In–Ga–Zn oxides read 0.45 to 0.75, and no oxide of Hf or Zr could be checked. Other temperatures are nearly unchecked, and the cold values can be much lower still, as Si₃N₄'s was at 100 K.", "at_300_k_w_per_m_k": 1.24, "along_x_y_and_z_at_300_k_w_per_m_k": [1.3, 1.21, 1.21], "by_temperature_w_per_m_k": {"100 K": 0.523, "150 K": 0.791, "200 K": 0.991, "250 K": 1.14, "300 K": 1.24, "400 K": 1.38, "500 K": 1.45, "600 K": 1.5}}, "dielectric_response": {"method": "Perturbation theory in r²SCAN+rVV10 by our DFT code, on a shifted 2×2×2 mesh, with the ions' part from the harmonic modes at Γ. One soft mode can dominate that part in a cell.", "known_error": "These weren't themselves checked against measurements. In 356 oxide cells both constants were a median 2% above those of a method in VASP, whose static constant erred by about 25% against measured oxides. That one was 1.6 to 1.8 times too high for five of nine films with much La or Zr, and only 0.4 to 0.6 of the four highest measured constants, those of Nb₂O₅, SrTa₂O₆, LaLuO₃ and a bismuth borate.", "electronic_dielectric_constant": 4.89, "static_dielectric_constant": 23.3, "mean_born_charges_e": {"Al": 3.26, "O": -2.45, "Ti": 5.02}}, "run_times": ["r²SCAN+rVV10 relaxation, perturbation theory with a field and Allen–Feldman sums in our DFT code (101 atoms): 479 s on 16 vCPUs (AMD EPYC)."]}